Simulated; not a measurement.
{"formula": "PbZnP2O7", "space_group": "P2_1/c", "property": "relaxed structure and formation energy", "method": {"name": "r²SCAN", "program": "dft", "known_error": "On oxides and halides in our tests, it missed measured formation enthalpies by 0.07 eV per atom and volumes by 1% on average. Its competing phases and elements may have used any of our builds. Put on one zero, their energies agreed within 0.13 meV per atom in nine of ten, but about one magnetic run in fifty ended in another state."}, "notes": ["The values with spin–orbit coupling rest on a further run, with no atom moved. All the others leave it out. In our tests on four compounds of Pb, formation energies lay 0.12 eV per atom below measured enthalpies on average without the coupling, and 0.03 below with it.", "The hull is built from a list of measured and predicted phases of these elements, in the same method. Most of those were relaxed by a learned potential and then loosely by DFT, which in a few left the potential's cell as it was.", "Without spin–orbit coupling, which lowers free atoms of Tl, Pb, Bi and Po, the cohesive energy is too high.", "A label such as P1 counts that element's sites, in the structure's order.", "The formation energy is relative to fcc Pb, hcp Zn, black P (measured enthalpies usually start from red P or else from white P, which lies higher) and O₂ molecules.", "Our list of phases has no other structure of this formula, so none was compared.", "The gap in r²SCAN is typically 20 to 30% too narrow, by our tests.", "With spin–orbit coupling a gap in r²SCAN is usually too narrow, so it needn't be nearer the real one than the gap without."], "caution": "Some of these results are doubtful; see the notes after them.", "values": {"formation_energy_eV_per_atom": -2.18, "energy_above_hull_meV_per_atom": 0, "cohesive_energy_eV_per_atom": 4.99, "band_gap_eV": 4.92, "gap_is_direct": false, "least_direct_gap_eV": 4.93, "density_g_per_cm3": 5.21, "volume_Å3_per_atom": 12.93, "magnetic_order": "none", "formation_energy_with_spin_orbit_eV_per_atom": -2.145, "band_gap_with_spin_orbit_eV": 4.43, "least_direct_gap_with_spin_orbit_eV": 4.44, "dimensions_of_bonding": 3, "is_polar": false, "nearest_neighbours_Å": {"P–O": 1.52, "Zn–O": 2.01, "Pb–O": 2.45}, "neighbours": {"Pb": "8 O at 2.45 to 2.86 Å [1 more O at 3.42 Å]", "Zn": "5 O at 2.01 to 2.11 Å [distorted ZnO₅ square pyramid]", "P1 and P2": "4 O at 1.52 to 1.61 Å", "O1, O3, O6 and O7": "1 P at 1.52 to 1.53 Å, 1 Zn at 2.01 to 2.06 Å (P–O–Zn 122 to 139°) and 1 Pb at 2.63 to 2.78 Å", "O2": "1 P at 1.52 Å and 2 Pb at 2.45 and 2.64 Å", "O4": "1 P at 1.53 Å, 1 Zn at 2.11 Å (P–O–Zn 118°) and 2 Pb at 2.59 and 2.86 Å", "O5": "2 P at 1.60 and 1.61 Å (130° apart)"}, "shortest_distances_of_other_pairs_Å": {"Pb–Zn": 3.64}, "lowest_mixture_of_other_formulas": [{"formula": "PbZn3(P2O7)2", "space_group": "P2_1/c", "share_of_atoms": 0.667, "formation_energy_eV_per_atom": -2.178, "structure_is_by_analogy": true}, {"formula": "Pb2P2O7", "space_group": "P-1", "share_of_atoms": 0.333, "formation_energy_eV_per_atom": -2.141, "structure_is_from": "the Materials Project"}], "energy_above_that_mixture_meV_per_atom": -14}, "measured": ["Measured at an unlisted temperature: a = 5.113 Å, b = 8.294 Å, c = 13.825 Å and β = 111.68° (Zhurnal Neorganicheskoi Khimii 36, 851, 1991; COD 1535782). The relaxed volume is 4.5% larger. In the measured cell, the relaxed fractional coordinates put every atom within 0.26 Å of its measured place.", "Measured: volume 12.38 Å³/atom (diffraction)."], "structure": {"cell": {"a": 5.331, "b": 8.298, "c": 13.917, "beta": 112.42}, "sites": [["Pb", "4e", -0.014, 0.1704, 0.2792], ["Zn", "4e", 0.2762, 0.1503, 0.6061], ["P", "4e", 0.3403, 0.6988, 0.0189], ["P", "4e", 0.415, 0.5363, 0.6639], ["O", "4e", 0.1114, 0.6864, 0.912], ["O", "4e", 0.1788, 0.562, 0.6976], ["O", "4e", 0.284, 0.5977, 0.1006], ["O", "4e", 0.3263, 0.1196, 0.7629], ["O", "4e", 0.334, 0.6151, 0.551], ["O", "4e", 0.3775, 0.1665, 0.48], ["O", "4e", 0.4764, 0.1397, 0.1528]], "relaxed_in": "r²SCAN", "before_relaxation": {"source": "a measured one from the Crystallography Open Database", "space_group": "P2_1/c", "cell": {"a": 5.113, "b": 8.294, "c": 13.825, "beta": 111.68}, "sites": [["Pb", "4e", 0.0371, 0.1697, 0.2795], ["Zn", "4e", 0.2765, 0.1501, 0.6063], ["P", "4e", 0.3403, 0.6979, 0.0193], ["P", "4e", 0.4156, 0.5376, 0.6636], ["O", "4e", 0.113, 0.687, 0.915], ["O", "4e", 0.17, 0.563, 0.699], ["O", "4e", 0.292, 0.598, 0.102], ["O", "4e", 0.324, 0.121, 0.761], ["O", "4e", 0.337, 0.613, 0.552], ["O", "4e", 0.369, 0.164, 0.478], ["O", "4e", 0.469, 0.138, 0.151]]}}, "notes_on_the_results": {"notes": ["DFT reaches this structure both by itself and after a learned potential has taken the relaxation's first steps. No distortion of lower symmetry was looked for, except any that an order of spins or orbitals brings, so the crystal may be unstable against one.", "Through its 8 O, Pb shares edges with 2 Pb, 2 Zn and 1 P, and corners with 2 Zn and 6 P. Through its 5 O, Zn shares edges with 2 Pb, and corners with 2 Pb and 5 P. Through its 4 O, P1 shares corners with 3 Pb, 3 Zn and 1 P (P–O–P 130°). Through its 4 O, P2 shares an edge with 1 Pb, and corners with 3 Pb, 2 Zn and 1 P (P–O–P 130°).", "The relaxed crystal is itself among the listed phases, one from the Materials Project, and the Materials Project or the COD lists a sample in its space group.", "No moments survive from a start with parallel spins.", "The band gap is indirect, from a point near k = (0.15, 0, 0.26) to Γ. At their nearest, the two edges' k-points lie 0.26 Å⁻¹ apart. The least direct gap lies at Γ. Here k is in the reciprocal axes of the conventional cell.", "Its band edges weren't searched for again with spin–orbit coupling, so its gap with that may be too wide."]}, "run_times": {"relaxation_and_ground_state": ["The learned potential PET-MAD, first guess at the structure, which DFT may not use (44 atoms): 20 s on 4 vCPUs (AMD EPYC).", "r²SCAN single point, 3 runs (44 atoms): from 16 s (24 k-points, spin-polarised) to 17 s (72 k-points) on 16 vCPUs (AMD EPYC), summing to 50 s.", "r²SCAN single point (44 atoms, 12 k-points): 14 s on 4 vCPUs (AMD EPYC).", "r²SCAN relaxation, 2 runs (44 atoms): 15 s (24 k-points, 6 steps) and 15 s (12 k-points, 7 steps) on 16 vCPUs (AMD EPYC).", "r²SCAN single point with band energies, 3 runs (44 atoms, 24 k-points): from 11 s (bands at 11 k-points) to 26 s (bands at 51 k-points) on 16 vCPUs (AMD EPYC), summing to 50 s.", "r²SCAN+SOC single point with band energies (44 atoms, 12 k-points, bands at 13 k-points): 34 s on 16 vCPUs (AMD EPYC).", "Together these used 46 vCPU-minutes."]}}